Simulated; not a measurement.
{"formula": "Cu3Zn2Al", "space_group": "Cmmm", "property": "plasma frequency and Fermi velocity", "method": {"name": "r²SCAN", "program": "The DFT code and BoltzTraP2 26.3.1", "known_error": "In our tests on 28 metals, its plasma frequencies missed the measured ones by 13% in the median and were mostly too high, most of all in the magnets Fe and FeSn, at 1.7 and 2.6 times the measured."}, "notes": ["BoltzTraP2 interpolated the bands from 2926 irreducible k-points. The sums over the Fermi surface are at 300 K, without spin–orbit coupling. The plasma frequency is Drude's, unscreened. All electrons are taken to have one mean free path λ, which isn't calculated. Correlations that make electrons heavier are left out."], "values": {"plasma_frequency_eV": 8.21, "rms_fermi_velocity_1e5_m_per_s": 12.6, "resistivity_times_mean_free_path_1e-16_ohm_m2": 9.56, "lowest_plasma_frequency_eV": 8.01, "highest_plasma_frequency_eV": 8.59, "resistivity_times_mean_free_path_along_best_axis_1e-16_ohm_m2": 8.82, "resistivity_times_mean_free_path_along_worst_axis_1e-16_ohm_m2": 10.0}, "structure": {"cell": {"a": 4.077, "b": 12.223, "c": 3.027}, "sites": [["Cu", "2a", 0, 0, 0], ["Cu", "4i", 0, 0.3338, 0], ["Zn", "4j", 0, 0.1671, 0.5], ["Al", "2c", 0.5, 0, 0.5]], "relaxed_in": "r²SCAN", "starting_structure": "a calculated one from the Alexandria database"}, "ground_state": {"method": "r²SCAN", "program": "dft", "energy_above_hull_meV_per_atom": 13, "magnetic_order": "none"}, "notes_on_the_results": {"notes": ["The plasma frequency is 8.59 eV along a, 8.03 along b and 8.01 along c, with a root mean square of 8.21. On their own k-mesh, these sums have 0.20 states per eV and atom at the Fermi level.", "The resistivity times λ is 8.82 × 10⁻¹⁶ Ω m² along a, 9.91 along c and 10.0 along b, with a harmonic mean of 9.56."]}, "run_times": {"this_property": ["r²SCAN single point with band energies, 4 runs (6 atoms, 560 k-points): from 13 s (bands at 170 k-points) to 18 s (bands at 320 k-points) on 4 vCPUs (AMD EPYC), summing to 65 s.", "r²SCAN single point with band energies, 4 runs (6 atoms, 560 k-points): from 9 s (bands at 432 k-points) to 19 s (bands at 1,463 k-points) on 16 vCPUs (AMD EPYC), summing to 58 s.", "BoltzTraP2, band interpolation and Boltzmann transport, 4 runs (6 atoms, 4 bands): from 11 s (170 irreducible k-points) to 57 s (2,926 irreducible k-points) on 4 vCPUs (AMD EPYC), summing to 93 s.", "Together these used 26 vCPU-minutes."]}}